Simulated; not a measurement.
{"title": "B(CH₃)₃(g) → B(CH₃)₂* + CH₃*, at two neighbouring top atoms (bare Si and bare Si) on otherwise H-covered 4H-SiC(0001)", "sort": "dissociative adsorption", "process": "epitaxy on 4H-SiC from the vapour, or its doping, pretreatment or contamination", "equation": "B(CH₃)₃(g) → B(CH₃)₂* + CH₃*", "surface": "H-covered 4H-SiC(0001): the face that ends in Si. Each dangling bond bears H, except at the reacting site. The site is two neighbouring top atoms (Si and Si), which are bare. What it costs to uncover a site isn't counted. In the equation, * marks a group on the surface.", "molecules": ["trimethylborane"], "series": [{"series": "dissociative adsorption, as the reaction changes (crystal: 4H-SiC; face: (0001); cover of the other sites: H; at two neighbouring top atoms (bare Si and bare Si))", "what_changes": "the reaction", "here": "B(CH₃)₃(g) → B(CH₃)₂* + CH₃*"}, {"series": "dissociative adsorption, as the face changes (reaction: B(CH₃)₃(g) → B(CH₃)₂* + CH₃*; crystal: 4H-SiC; cover of the other sites: H)", "what_changes": "the face", "here": "(0001), at two neighbouring top atoms (bare Si and bare Si)"}], "method": {"slab": "The slab has 8 atomic layers, and was built at the bulk's r²SCAN+rVV10 lattice constants. Its lowest two layers are held, as is the underside's ending of H. The top's reconstruction and cover were chosen, and weren't tested against others. For this record DFT relaxed all but the 36 held atoms of the slab's 118 (Si₄₈C₄₈H₂₂), in a periodic cell of 10.65 by 10.65 Å at 120° (0.98 nm²) that is 27.5 Å high.", "dft": "Plane-wave PAW DFT in our DFT code, with a cutoff of 510 eV (around which the plane waves fade out), a 2×2 mesh of k-points shifted from Γ by 0.5 and 0.5 of a step, Gaussian smearing of 0.02 eV and a dipole correction. Each gas is one molecule in a box, at the same cutoff. Structures were converged on r²SCAN+rVV10's own forces, to 0.03 eV/Å unless a doubt says otherwise, by our optimiser, in which a learned potential only chooses the next point. Each energy is then a single point with a search for lower electronic states, magnetic ones included. The values in HSE06-D3(BJ), rev-vdW-DF2, RPBE and ωB97M-V are such single points on r²SCAN+rVV10's structures, and not those methods' own minima or saddles. RPBE has no dispersion term, so can put a state that dispersion binds, as it does a large adsorbed molecule, far too high.", "search": "Paths were searched with the potential PET-MAD (PET-MAD-S 1.6, learned from r²SCAN without spin), with D3(BJ) added. From 2 choices of reacting atoms it relaxed 114 poses with the bonds half made, tried to climb from 9 of them to saddles, and drove the bonds from 10 other starts, and found 15 paths, repeats included. 2 of the lowest paths were then tried in DFT. The record gives one that runs downhill from the gas if there is one, and otherwise the lowest, preferring those without side reactions. Each saddle has a negative curvature in DFT, and was followed down on both sides. A lower path, or another reaction altogether, may exist. Any barrier between the gas and the path's start wasn't searched for in DFT.", "zero_point_terms": "They are harmonic, from the vibrations of 19 atoms at and around the reacting bonds, with all the others held. Each is for r²SCAN+rVV10's own states, and needn't suit a method whose value is between others. None is given for a value whose free molecule isn't wholly among those atoms."}, "known_errors": ["This sort of step missed our check against measurements. Against 3 measured activation energies of hydrides' and HCl's sticking on Si(001) and Ge(001), with zero-point terms added and the lowest of our mechanisms for each, r²SCAN+rVV10 was off by 0.33 eV on average (98% of their mean size), and too low in each. On the same structures the error was 0.26 eV (77%) in HSE06-D3(BJ), 0.21 eV (62%) in rev-vdW-DF2, 0.19 eV (57%) in RPBE. An apparent activation energy of sticking is only a rough measure of the saddle's energy from the gas.", "In 94 random steps of this kind, a second search with two to four times the tries found a path more than 0.1 eV lower, or one with no barrier, in 6, where barriers averaged 1.0 eV. Six slower ones hadn't ended, and neither search can find a mechanism that wasn't among its routes.", "On our structures, mostly of non-metals, VASP's single points repeated 133 of r²SCAN+rVV10's barriers to 0.008 eV on average (1% of their mean size), and 159 reaction energies to 0.012 eV (1%). A finer k-mesh moved such values by under 0.01 eV on average (under 1%), and by 0.17 eV at most.", "Energies are electronic ones, extrapolated to no smearing, with no zero-point, thermal or entropy terms and no spin–orbit coupling. They hold for this slab and coverage, and the slab's size wasn't varied for this case."], "doubts": ["Some of these results are doubtful; see the notes after them."], "reacting_bonds": {"site_and_mechanism": "B(CH₃)₂ goes to a surface Si atom and CH₃ to the other", "bonds_to_form": ["B119–Si5", "C120–Si1"], "bonds_to_break": ["B119–C120"]}, "outcome": "One saddle was found on the path.", "values": [{"quantity": "barrier", "definition": "The energy of the saddle less that of the path's start.", "eV": {"r²SCAN+rVV10": 0.1, "HSE06-D3(BJ)": 0.1, "rev-vdW-DF2": 0.13, "RPBE": 0.15, "ωB97M-V": 0.08}, "agreement": "The slab's 4 methods with dispersion span 0.05 eV.", "zero_point_term_to_add_eV": {"r²SCAN+rVV10": -0.04}}, {"quantity": "saddle's energy from the gas", "definition": "The energy of the saddle less that of the reactants apart. It's negative where the saddle lies below the gas's level.", "eV": {"r²SCAN+rVV10": -0.61, "HSE06-D3(BJ)": -0.96, "rev-vdW-DF2": -0.76, "RPBE": 0.45, "ωB97M-V": -1.09}, "agreement": "The slab's 4 methods with dispersion agree on the sign, and span 0.48 eV, or 79% of r²SCAN+rVV10's value. RPBE, without dispersion, has the opposite sign to r²SCAN+rVV10."}, {"quantity": "reverse barrier", "definition": "The energy of the saddle less that of the path's end.", "eV": {"r²SCAN+rVV10": 1.98, "HSE06-D3(BJ)": 1.96, "rev-vdW-DF2": 1.82, "RPBE": 1.85, "ωB97M-V": 2.06}, "agreement": "The slab's 4 methods with dispersion span 0.24 eV, or 12% of r²SCAN+rVV10's value.", "zero_point_term_to_add_eV": {"r²SCAN+rVV10": -0.09}}, {"quantity": "largest rise", "definition": "Each method's own largest rise from one state to a later one, between the reactants and the products, among the states that it calculated. In r²SCAN+rVV10 it's from the path's start to the saddle.", "eV": {"r²SCAN+rVV10": 0.1, "HSE06-D3(BJ)": 0.1, "rev-vdW-DF2": 0.13, "RPBE": 0.45, "ωB97M-V": 0.08}, "agreement": "The slab's 4 methods with dispersion span 0.05 eV.", "zero_point_term_to_add_eV": {"r²SCAN+rVV10": -0.04}}, {"quantity": "adsorption energy", "definition": "The energy of the path's start less that of the reactants apart. It's negative where the gas binds. In that state Si5–B119 formed already, though none of the step's bonds has parted. Only places near the reacting sites were searched.", "eV": {"r²SCAN+rVV10": -0.71, "HSE06-D3(BJ)": -1.05, "rev-vdW-DF2": -0.89, "RPBE": 0.3, "ωB97M-V": -1.17}, "agreement": "The slab's 4 methods with dispersion agree on the sign, and span 0.46 eV, or 65% of r²SCAN+rVV10's value. RPBE, without dispersion, has the opposite sign to r²SCAN+rVV10."}, {"quantity": "reaction energy", "definition": "The energy of the path's end less that of the reactants apart. It's negative where the step releases energy. The product is the minimum in which this path ends, and may not be the lowest.", "eV": {"r²SCAN+rVV10": -2.59, "HSE06-D3(BJ)": -2.91, "rev-vdW-DF2": -2.58, "RPBE": -1.4, "ωB97M-V": -3.15}, "agreement": "The slab's 4 methods with dispersion agree on the sign, and span 0.57 eV, or 22% of r²SCAN+rVV10's value. RPBE, without dispersion, has the same sign as r²SCAN+rVV10."}], "rate_constants": {"about": "log₁₀ of rates in s⁻¹ over one saddle at one site, by harmonic transition-state theory. Each takes its method's energies, and r²SCAN+rVV10's quantum vibrations of the atoms that the zero-point terms cover, with those under 50 cm⁻¹ raised to that. The spread is that of the methods with dispersion. It isn't the whole error, since tunnelling, other paths, anharmonic motion and the other atoms' entropy are left out. None is given where a barrier is too low for the theory, or from a molecule that the method binds by under 3kT. They haven't been checked against measurements, and aren't rates of growth or etching.", "tables": [{"of": "Backwards from the path's end over the saddle.", "rates": [{"celsius": 1100, "log10_per_second": {"r²SCAN+rVV10": 6.0, "HSE06-D3(BJ)": 6.1, "rev-vdW-DF2": 6.6, "RPBE": 6.5, "ωB97M-V": 5.7}, "spread_in_decades": 0.9}, {"celsius": 1350, "log10_per_second": {"r²SCAN+rVV10": 7.1, "HSE06-D3(BJ)": 7.2, "rev-vdW-DF2": 7.6, "RPBE": 7.5, "ωB97M-V": 6.9}, "spread_in_decades": 0.7}, {"celsius": 1600, "log10_per_second": {"r²SCAN+rVV10": 7.9, "HSE06-D3(BJ)": 8.0, "rev-vdW-DF2": 8.4, "RPBE": 8.3, "ωB97M-V": 7.7}, "spread_in_decades": 0.7}]}]}, "states": {"about": "All of these are r²SCAN+rVV10's, unless a key names another method. An atom's number is its place in the cell, and a bonded neighbour is any atom within about 1.3 times the sum of the covalent radii, which at a saddle can be a mere contact. Energies count from the surface before the step, with any arriving gas far away. An imaginary wavenumber is from DFT's curvature along a direction that the optimiser's model gave, so its size is a lower limit. Stiff vibrations are the harmonic ones above 1300 cm⁻¹, of the atoms around the reacting bonds alone. Atoms' moments are Hirshfeld's. A slab's gap and edges are those of the whole thin slab at its k-points, surface states and underside included, so they aren't the material's own. Those points omit Γ, so they can overstate even the slab's gap, and serve only to compare states. Where a molecule has no bound empty level, its LUMO is a state of its box. The dipole is the whole cell's, and is positive where its positive end is on top.", "in_order": [{"state": "the surface before the step", "is": "a minimum", "bonded_neighbours_Å": {"Si1": "C23 1.88, C15 1.88, C13 1.88", "Si5": "C19 1.88, C15 1.88, C18 1.88"}, "bader_charges_e": {"Si1": 2.16, "Si5": 2.16}, "moments_muB": {"cell": -2.0, "Si1": -0.61, "Si5": -0.61, "C15": -0.11}, "gap_eV": {"r²SCAN+rVV10": 1.67, "HSE06-D3(BJ)": 2.09}, "band_edges_from_the_vacuum_eV": {"r²SCAN+rVV10": {"highest_filled": -5.28, "lowest_empty": -3.61}, "HSE06-D3(BJ)": {"highest_filled": -5.52, "lowest_empty": -3.43}}, "dipole_e_Å": -1.01}, {"state": "the arriving gas", "is": "a molecule of BC₃H₉", "lengths_Å": {"B119–C120": 1.57}, "stiff_vibrations_per_cm": [1317, 1442, 1470, 2993, 3061, 3101], "bonded_neighbours_Å": {"B119": "C128 1.57, C124 1.57, C120 1.57", "C120": "H122 1.09, H123 1.09, H121 1.10, B119 1.57"}, "bader_charges_e": {"B119": 2.08, "C120": -0.67}, "homo_lumo_gap_eV": {"r²SCAN+rVV10": 6.68, "HSE06-D3(BJ)": 7.56}}, {"state": "the path's start", "is": "a minimum", "energy_eV": -0.71, "lengths_Å": {"B119–Si5": 2.11, "C120–Si1": 2.46, "B119–C120": 1.68}, "stiff_vibrations_per_cm": [1382, 1489, 2677, 2978, 3018], "bonded_neighbours_Å": {"Si1": "C15 1.82, C13 1.84, C23 1.85, H123 1.89", "Si5": "C19 1.94, C15 1.94, C18 1.94, B119 2.11", "B119": "C124 1.63, C128 1.63, C120 1.68, Si5 2.11", "C120": "H121 1.10, H122 1.10, H123 1.13, B119 1.68"}, "bader_charges_e": {"Si1": 2.78, "Si5": 1.95, "B119": 1.49, "C120": -0.53, "sum over the atoms from the gas": -0.48}, "gap_eV": {"r²SCAN+rVV10": 2.37, "HSE06-D3(BJ)": 2.98}, "dipole_e_Å": -1.18, "other_bonds_since_the_reactants": "Si1–H123 formed"}, {"state": "the saddle", "is": "a saddle", "energy_eV": -0.61, "lengths_Å": {"B119–Si5": 2.09, "C120–Si1": 2.19, "B119–C120": 1.79}, "angles_deg": {"C120–B119–Si5": 104, "B119–C120–Si1": 108}, "imaginary_wavenumber_per_cm": 396, "stiff_vibrations_per_cm": [1366, 1445, 2705, 2990, 3023], "bonded_neighbours_Å": {"Si1": "C15 1.82, C13 1.85, C23 1.87, C120 2.19", "Si5": "C15 1.92, C18 1.93, C19 1.94, B119 2.09", "B119": "C124 1.63, C128 1.63, C120 1.79, Si5 2.09", "C120": "H122 1.10, H121 1.10, H123 1.13, B119 1.79, Si1 2.19"}, "bader_charges_e": {"Si1": 2.84, "Si5": 2.06, "B119": 1.34, "C120": -0.77, "sum over the atoms from the gas": -0.61}, "gap_eV": {"r²SCAN+rVV10": 2.77, "HSE06-D3(BJ)": 3.38}, "dipole_e_Å": -1.03}, {"state": "the path's end", "is": "a minimum", "energy_eV": -2.59, "lengths_Å": {"B119–Si5": 2.1, "C120–Si1": 1.88, "B119–C120": 3.17}, "stiff_vibrations_per_cm": [1441, 1449, 3030, 3101, 3116], "bonded_neighbours_Å": {"Si1": "C120 1.88, C15 1.88, C23 1.89, C13 1.89", "Si5": "C19 1.91, C18 1.91, C15 1.91, B119 2.10", "B119": "C124 1.57, C128 1.57, Si5 2.10", "C120": "H123 1.09, H122 1.09, H121 1.09, Si1 1.88"}, "bader_charges_e": {"Si1": 2.9, "Si5": 2.6, "B119": 0.89, "C120": -0.77, "sum over the atoms from the gas": -1.17}, "gap_eV": {"r²SCAN+rVV10": 3.01, "HSE06-D3(BJ)": 3.65}, "dipole_e_Å": -0.71}]}, "structures": {"about": "Positions in Å of the reacting groups and the atoms that hold them, with the vacuum along +z. The slab is periodic in its plane, so two bonded atoms may be printed a cell apart. The minima and saddles are r²SCAN+rVV10's.", "the path's start": "Si1 1.77 0.04 15.09; Si5 1.77 3.05 15.45; C13 3.55 0.00 14.61; C15 0.87 1.55 14.62; C18 3.55 3.07 14.67; C19 0.89 4.60 14.67; C23 0.89 -1.53 14.67; B119 1.76 2.52 17.49; C120 1.70 0.85 17.42; H121 1.96 0.36 18.37; H122 0.71 0.44 17.18; H123 2.52 0.36 16.80; C124 3.07 3.02 18.32; H125 3.02 4.10 18.52; H126 3.05 2.54 19.31; H127 4.07 2.83 17.91; C128 0.49 3.03 18.38; H129 0.59 2.60 19.39; H130 0.52 4.12 18.51; H131 -0.52 2.78 18.04", "the saddle": "Si1 1.78 0.08 15.16; Si5 1.77 3.03 15.41; C13 3.54 0.00 14.62; C15 0.86 1.55 14.59; C18 3.56 3.07 14.66; C19 0.90 4.59 14.67; C23 0.90 -1.51 14.69; B119 1.80 2.40 17.40; C120 1.73 0.61 17.28; H121 2.06 0.48 18.32; H122 0.74 0.14 17.31; H123 2.51 -0.15 16.96; C124 3.09 2.87 18.28; H125 2.97 3.93 18.53; H126 3.09 2.34 19.24; H127 4.09 2.77 17.87; C128 0.53 2.79 18.34; H129 0.64 2.30 19.32; H130 0.57 3.87 18.55; H131 -0.48 2.59 18.00", "the path's end": "Si1 1.78 0.00 15.29; Si5 1.77 3.08 15.37; C13 3.55 0.00 14.63; C15 0.89 1.54 14.67; C18 3.55 3.08 14.67; C19 0.89 4.61 14.65; C23 0.89 -1.54 14.63; B119 1.75 3.14 17.47; C120 1.79 -0.02 17.16; H121 2.48 0.73 17.56; H122 0.79 0.18 17.57; H123 2.11 -0.98 17.55; C124 3.04 3.28 18.35; H125 3.10 4.35 18.60; H126 2.93 2.76 19.30; H127 4.01 3.02 17.91; C128 0.44 3.18 18.34; H129 0.56 2.53 19.22; H130 0.39 4.20 18.74; H131 -0.52 2.97 17.88"}, "notes_on_the_results": {"doubts": ["The total spin changes between the reactants apart and the path's start. The crossing between the spin states wasn't calculated, and may lie higher or slow the step.", "The program warned of the electronic state or energy of the surface before the step (changed order)."]}, "run_times": ["relaxations with the learned potential PET-MAD and D3(BJ) (118 atoms): 30 s on 8 vCPUs (Intel Xeon).", "r²SCAN+rVV10 relaxation in our DFT code, with the learned potential PET-MAD choosing the steps, 7 runs (118 to 131 atoms): 122 to 447 s each on 16 vCPUs (AMD EPYC, Intel Xeon).", "r²SCAN+rVV10 single point in our DFT code, with a search for lower electronic states, 10 runs (118 to 131 atoms): 111 to 338 s each on 16 vCPUs (AMD EPYC, AMD EPYC 9755, Intel Xeon, Intel Xeon 6975P-C).", "search for the step's paths with the learned potential PET-MAD and D3(BJ) (131 atoms): 1,370 s on 16 vCPUs (Intel Xeon).", "r²SCAN+rVV10 relaxation of a molecule in our DFT code, with the learned potential PET-MAD choosing the steps (13 atoms): 23 s on 8 vCPUs (AMD EPYC).", "r²SCAN+rVV10 single point of a molecule in our DFT code, with a search for lower electronic states (13 atoms): 23 s on 8 vCPUs (AMD EPYC).", "r²SCAN+rVV10 search for saddles and their ends in our DFT code, with the learned potential PET-MAD choosing the steps (131 atoms): 1,289 s on 16 vCPUs (Intel Xeon).", "rev-vdW-DF2 single point of a molecule in our DFT code, with a search for lower electronic states (13 atoms): 14 s on 8 vCPUs (AMD EPYC).", "RPBE single point of a molecule in our DFT code, with a search for lower electronic states (13 atoms): 8 s on 8 vCPUs (AMD EPYC).", "HSE06-D3(BJ) single point of a molecule in our DFT code, with a search for lower electronic states (13 atoms): 18 s on 8 vCPUs (AMD EPYC).", "ωB97M-V single point of a molecule in our DFT code, with a search for lower electronic states (13 atoms): 80 s on 8 vCPUs (AMD EPYC).", "rev-vdW-DF2 single point in our DFT code, with a search for lower electronic states (118 atoms): 90 s on 16 vCPUs (AMD EPYC).", "RPBE single point in our DFT code, with a search for lower electronic states (118 atoms): 86 s on 16 vCPUs (AMD EPYC).", "HSE06-D3(BJ) single point in our DFT code, with a search for lower electronic states (118 atoms): 232 s on 16 vCPUs (AMD EPYC).", "ωB97M-V single point in our DFT code, with a search for lower electronic states (118 atoms): 1,296 s on 16 vCPUs (AMD EPYC).", "rev-vdW-DF2 single points on 3 structures in our DFT code, with a search for lower electronic states (131 atoms): 338 s on 16 vCPUs (Intel Xeon).", "RPBE single points on 3 structures in our DFT code, with a search for lower electronic states (131 atoms): 446 s on 16 vCPUs (Intel Xeon).", "HSE06-D3(BJ) single points on 3 structures in our DFT code, with a search for lower electronic states (131 atoms): 50 s on one H100.", "ωB97M-V single points on 3 structures in our DFT code, with a search for lower electronic states (131 atoms): 125 s on one H100.", "r²SCAN+rVV10 force constants by finite differences in our DFT code, 4 runs (118 to 131 atoms): 907 to 2,549 s each on 16 vCPUs (AMD EPYC, Intel Xeon).", "r²SCAN+rVV10 force constants by finite differences in our DFT code (13 atoms): 209 s on 8 vCPUs (AMD EPYC)."]}